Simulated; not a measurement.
{"formula": "LiSrNb2O6F", "space_group": "I-4m2", "property": "effective masses", "method": {"name": "r²SCAN without spin–orbit coupling or phonons, as the bare bands' conductivity masses, averaged over each edge's carriers at 300 K", "program": "The DFT code and BoltzTraP2 26.3.1", "known_error": "In our tests against HSE06 with spin–orbit coupling, r²SCAN's mean masses were 8% off for the electrons of 12 semiconductors and 13% off for the holes of nine, which were mostly too light."}, "notes": ["A carrier's mass is the harmonic mean over directions.", "The distance to the next band is the least at one k-point, among the states within 0.1 eV of the edge.", "Values are capped at 50 mₑ. A heavier mass is only rough, and the interpolation's noise can make it far too light.", "Coordinates of k are in the reciprocal axes of the conventional cell.", "The remaining notes are on the crystal's structure and ground state.", "The gap in r²SCAN is typically 20 to 30% too narrow, by our tests."], "values": {"electron_mass_mₑ": 0.57, "electron_masses_by_direction_mₑ": {"in the ab plane": 0.38, "along c": "over 50"}, "electron_density_of_states_mass_mₑ": 1.6, "effective_density_of_conduction_states_at_300_K_per_cm3": 5.3e+19, "conduction_bottom_at": "Γ", "distance_to_the_next_conduction_band_eV": 0.02, "hole_mass_mₑ": 1.5, "hole_masses_by_direction_mₑ": {"in the ab plane": 0.99, "along c": "over 50"}, "hole_density_of_states_mass_mₑ": 2.9, "effective_density_of_valence_states_at_300_K_per_cm3": 1.2e+20, "valence_top_at": "zone-boundary point k = (0.5, 0.5, 0)", "distance_to_the_next_valence_band_eV": 0.03}, "structure": {"cell": {"a": 3.827, "c": 20.312}, "sites": [["Li", "2a", 0, 0, 0], ["Sr", "2c", 0, 0.5, 0.25], ["Nb", "4f", 0, 0.5, 0.6307], ["O", "4e", 0, 0, 0.1553], ["O", "4e", 0, 0, 0.3429], ["O", "4f", 0, 0.5, 0.5437], ["F", "2d", 0, 0.5, 0.75]], "relaxed_in": "r²SCAN", "starting_structure": "a calculated one from the Materials Project"}, "ground_state": {"method": "r²SCAN", "program": "dft", "energy_above_hull_meV_per_atom": 41, "magnetic_order": "none"}, "notes_on_the_results": {"notes": ["Electrons, whose edge lies at Γ: 0.38 mₑ in the ab plane and 7000 along c, with a harmonic mean of 0.57. Their density-of-states mass, with all bands and valleys, is 1.64 mₑ. At the edge's own wavevector, the next band lies 0.03 eV higher. Among the states within 0.1 eV of the edge, that vertical distance falls to about 0.02 eV.", "Holes, whose edge lies at the zone-boundary point k = (0.5, 0.5, 0): 0.99 mₑ in the ab plane and over 100000 along c, with a harmonic mean of 1.48. Their density-of-states mass, with all bands and valleys, is 2.86 mₑ. At the edge's own wavevector, the next band lies 0.05 eV lower. Among the states within 0.1 eV of the edge, that vertical distance falls to about 0.03 eV."]}, "run_times": {"this_property": ["r²SCAN single point with band energies, 4 runs (11 atoms, 72 k-points): from 4 s (bands at 1 k-point) to 11 s (bands at 115 k-points) on 4 vCPUs, summing to 32 s.", "r²SCAN single point with band energies, 3 runs (11 atoms, 72 k-points): from 9 s (bands at 145 k-points) to 13 s (bands at 320 k-points) on 16 vCPUs (Intel Xeon), summing to 33 s.", "BoltzTraP2, band interpolation and Boltzmann transport (11 atoms, 4 bands, 325 irreducible k-points): 20 s on 4 vCPUs (AMD EPYC).", "Together these used 12 vCPU-minutes."]}}